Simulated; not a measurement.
{"formula": "NiRh6Ir5", "space_group": "Cmmm", "property": "Bader charges", "method": {"name": "r²SCAN, with Bader's analysis of the density", "program": "our DFT code", "known_error": "In our tests on over 100 crystals, our DFT code's and VASP's mean charges of an element differed by 0.01 e in the median, and by about 0.3 e at most, in perchlorates, where our DFT code's match a calculation with all the electrons."}, "notes": ["Sites are numbered by element in the order of the structure's list, and are given only where an element's atoms differ by 0.05 e or more.", "A Bader charge is not an oxidation state: in a salt it's usually smaller, and in an alloy it also counts how the atoms share the space.", "Our own script averages the atoms' charges, and gives any maximum of the density on a bond between two like atoms of a non-metal or metalloid to those atoms.", "Electrons between the atoms, as in an electride, count as an atom's unless the density has a maximum there.", "The values leave out spin–orbit coupling."], "caution": "The crystal's structure or ground state is in some doubt; see the notes after the results.", "values": {"mean_charges_e": {"Ni": 0.23, "Rh": 0.07, "Ir": -0.13}, "charges_of_unlike_sites_e": {"Ir1": -0.09, "Ir2": -0.18, "Ir3": -0.1}, "mean_basin_volumes_Å3": {"Ni": 10.4, "Rh": 13.2, "Ir": 15.0}}, "structure": {"cell": {"a": 3.795, "b": 11.385, "c": 7.603}, "sites": [["Ni", "2a", 0, 0, 0], ["Rh", "4l", 0, 0.5, 0.2502], ["Rh", "8n", 0, 0.1653, 0.248], ["Ir", "2d", 0, 0, 0.5], ["Ir", "4i", 0, 0.3326, 0], ["Ir", "4j", 0, 0.3317, 0.5]], "relaxed_in": "r²SCAN", "starting_structure": "a calculated one from the Alexandria database"}, "ground_state": {"method": "r²SCAN", "program": "our DFT code", "energy_above_hull_meV_per_atom": 23, "magnetic_order": "none", "kind_of_order_is_decided_in_this_method": false}, "notes_on_the_results": {"notes": ["The remaining notes are on the crystal's structure and ground state.", "The magnetic order is undecided, since the lowest states are too close to rank with confidence."]}, "run_times": {"this_property": ["Our DFT code, r²SCAN single point with Bader charges (12 atoms, 540 k-points): 72 s on 4 vCPUs (Intel Xeon)."]}}